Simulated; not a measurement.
{"formula": "C14H14CoN2O8", "space_group": "P-1", "property": "effective masses", "method": {"name": "r²SCAN+rVV10 without spin–orbit coupling or phonons, as the bare bands' conductivity masses, averaged over each edge's carriers at 300 K", "program": "The DFT code and BoltzTraP2 26.3.1", "known_error": "We have no test on magnets or on bands as narrow as its holes', whose masses depend strongly on the functional, and whose real carriers often hop as small polarons."}, "notes": ["A carrier's mass is the harmonic mean over directions.", "The distance to the next band is the least at one k-point, among the states within 0.1 eV of the edge.", "The moments are held in their order, which a real crystal may have lost at 300 K. Another order, even of nearly the same energy, can halve or double a heavy mass.", "Values are capped at 50 mₑ. A heavier mass is only rough, and the interpolation's noise can make it far too light.", "The remaining notes are on the crystal's structure and ground state.", "Without a U, the gap in r²SCAN+rVV10 of a compound with moments on an open d shell can be several times too narrow.", "r²SCAN+rVV10 can choose the wrong magnetic order, or give one to a crystal that really has none."], "caution": "Some of these results are doubtful; see the notes after them.", "values": {"electron_mass_mₑ": 2.4, "electron_masses_by_direction_mₑ": {"at 24° from the normal to the bc plane": 1.5, "at 19° from c": 1.8, "at 3° from the normal to the ac plane": 43}, "electron_mass_within_layers_mₑ": 3.1, "electron_density_of_states_mass_mₑ": 4.0, "effective_density_of_conduction_states_at_300_K_per_cm3": 2e+20, "distance_to_the_next_conduction_band_of_its_spin_eV": 0.23, "hole_mass_mₑ": "over 50", "hole_masses_by_direction_mₑ": {"along [1−11]": "over 50", "at 24° from a": "over 50", "at 24° from [011]": "over 50"}, "hole_mass_within_layers_mₑ": "over 50", "hole_density_of_states_mass_mₑ": 18, "effective_density_of_valence_states_at_300_K_per_cm3": 1.9e+21, "distance_to_the_next_valence_band_of_its_spin_eV": 0.11}, "structure": {"cell": {"a": 5.237, "b": 6.962, "c": 9.707, "alpha": 88.4, "beta": 83.15, "gamma": 75.44}, "sites": [["N", "2i", 0.1347, 0.3206, 0.8308], ["H", "2i", 0.2468, 0.5357, 0.0933], ["H", "2i", 0.2788, 0.0094, 0.4349], ["H", "2i", 0.3565, 0.3908, 0.3224], ["H", "2i", 0.3803, 0.8152, 0.8454], ["H", "2i", 0.446, 0.3125, 0.5113], ["H", "2i", 0.5177, 0.1861, 0.7498], ["H", "2i", 0.4761, 0.197, 0.0152], ["Co", "1a", 0, 0, 0], ["C", "2i", 0.0316, 0.4681, 0.5699], ["C", "2i", 0.0552, 0.9374, 0.691], ["C", "2i", 0.0677, 0.0183, 0.4405], ["C", "2i", 0.1058, 0.5592, 0.1856], ["C", "2i", 0.1599, 0.4845, 0.3143], ["C", "2i", 0.2843, 0.3548, 0.5942], ["C", "2i", 0.3318, 0.2823, 0.7244], ["O", "2i", 0.1033, 0.0117, 0.1988], ["O", "2i", 0.1749, 0.2317, 0.9515], ["O", "2i", 0.3009, 0.8609, 0.6857], ["O", "2i", 0.3609, 0.7941, 0.9475]], "relaxed_in": "r²SCAN+rVV10", "starting_structure": "a measured one from the Crystallography Open Database"}, "ground_state": {"method": "r²SCAN+rVV10", "program": "dft", "energy_above_hull_meV_per_atom": 268, "magnetic_order": "antiferromagnetic"}, "notes_on_the_results": {"notes": ["Holes: 110 mₑ along [1−11], 480 at 24° from a and 2800 at 24° from [011], with a harmonic mean of 270. Within the layers the mass runs from 130 mₑ at 7° from [01−1] to 2500 at 26° from [011], with a harmonic mean of 250. Their density-of-states mass, with all bands and valleys, is 17.9 mₑ. At the edge's own wavevector, the next band of its spin lies 0.13 eV lower. Among the states within 0.1 eV of the edge, that vertical distance falls to about 0.11 eV.", "The gap of these bands, 0.93 eV, is well under HSE06's, 2.54, but HSE06 can overstate the gaps of such compounds, so either may be the nearer.", "The magnetic cell is twice as large as the crystal's primitive cell. That folds the bands, so the next band can be the same one, brought from another wavevector.", "The remaining notes are on the crystal's structure and ground state.", "Its volume ends 6% smaller than in the measured structure from which it began. The calculation leaves out thermal and zero-point expansion."]}, "run_times": {"this_property": ["r²SCAN+rVV10 single point with band energies, 6 runs (78 atoms, 72 k-points, spin-polarised): from 65 s (bands at 1 k-point) to 4.5 min (bands at 320 k-points) on 16 vCPUs (AMD EPYC), summing to 18 min.", "BoltzTraP2, band interpolation and Boltzmann transport (78 atoms, 8 bands, 563 irreducible k-points): 5 s on 4 vCPUs (Intel Xeon).", "Together these used 4.7 vCPU-hours."]}}